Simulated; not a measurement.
{"formula": "Y2Mg3UN6", "space_group": "C2/m", "property": "band gap", "method": {"name": "HSE06, without phonons or spin–orbit coupling, but for the values that name the coupling", "program": "dft", "known_error": "In our three tests on gaps that end in an empty f level, HSE06 without spin–orbit coupling lay 0 to 1.1 eV above the measured optical gap."}, "notes": ["HSE06's band edges were sought on its k-mesh, at points where the ground state's bands lie at or near their edges, and where its own levels pointed to a narrower gap. So a place that symmetry doesn't fix is usually taken from those bands, and is only rough.", "The change that spin–orbit coupling makes to the gap is from HSE06 made self-consistent with it.", "Coordinates of k are in the reciprocal axes of the conventional cell.", "The remaining notes are on the crystal's structure and ground state.", "In our tests against measurement, r²SCAN bound U₂N₃ too strongly, by 0.12 to 0.15 eV per atom, though it had UN's formation energy right."], "structure": {"cell": {"a": 5.832, "b": 10.129, "c": 5.548, "beta": 110.43}, "sites": [["Y", "4g", 0, 0.1672, 0], ["Mg", "2c", 0, 0, 0.5], ["Mg", "4h", 0, 0.3376, 0.5], ["U", "2b", 0, 0.5, 0], ["N", "4i", 0.2679, 0, 0.235], ["N", "8j", 0.2373, 0.3438, 0.2452]], "relaxed_in": "r²SCAN", "starting_structure": "a calculated one from the Alexandria database"}, "values": {"band_gap_eV": 2.58, "gap_type": "indirect", "valence_top_at": "near k = (0.17, 0, −0.31)", "conduction_bottom_at": "zone-boundary point k = (0, 1, 0.5)", "least_direct_gap_eV": 2.65, "least_direct_gap_at": "near k = (0.06, 1, −0.5)", "band_gap_with_spin_orbit_eV": 2.51, "gap_type_with_spin_orbit": "direct, or nearly so", "least_direct_gap_with_spin_orbit_eV": 2.51}, "ground_state": {"method": "r²SCAN", "program": "dft", "energy_above_hull_meV_per_atom": 77, "band_gap_eV": 1.45, "band_gap_with_spin_orbit_eV": 1.32, "magnetic_order": "none"}, "run_times": {"this_property": ["HSE06 single point with band energies, 2 runs (12 atoms): 37 s (3×3×3 k-mesh, bands at 3 k-points) and 3.5 min (5×5×5 k-mesh, bands at 10 k-points) on 16 vCPUs (Intel Xeon).", "HSE06+SOC single point with band energies (12 atoms, 3×3×3 k-mesh, bands at 3 k-points): 2.3 min on 16 vCPUs (Intel Xeon).", "Together these used 1.7 vCPU-hours."]}}